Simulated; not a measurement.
{"formula": "Ca4MgAu", "space_group": "F-43m", "property": "surface energy and work function", "of": {"face": "(1 1 1)", "terminations": ["3 Ca, with Mg3Au at 1.92 Å beneath it as cut", "3 Ca, with Ca at 0.16 Å beneath it as cut"]}, "method": {"name": "r²SCAN on a slab", "program": "dft", "known_error": "In our r²SCAN tests, work functions were 0.2 eV too low on average and up to 0.7 (37 faces of 16 crystals), and five elements' mean surface energies within 21% of measurement; compounds' are untested."}, "notes": ["The surface stress is rough: in our test on one face of a metal, it went from 0.8 to 1.9 N/m with the mesh and the thickness.", "The cut breaks 16.2 Ca–Ca (3.85 to 3.94 Å), 6.5 Ca–Mg (3.58 to 3.72 Å) and 3.2 Ca–Au (3.01 Å) bonds per nm², for the two new faces together.", "The slab's two sides differ, so its energy and stress are their means, and any pair of numbers is in the order of the terminations.", "The slab is bare and stoichiometric. A learned potential (PET-OMat) chose its cut and starting positions, from which r²SCAN relaxed it, with its middle held. A reconstruction may have been missed, and no other thickness was tried.", "The values leave out spin–orbit coupling."], "structure": {"cell": {"a": 14.633}, "sites": [["Ca", "16e", 0.0969, 0.0969, 0.0969], ["Ca", "24f", 0.3094, 0, 0], ["Ca", "24g", 0.5556, 0.25, 0.25], ["Mg", "16e", 0.3273, 0.3273, 0.3273], ["Au", "16e", 0.8902, 0.8902, 0.8902]], "relaxed_in": "r²SCAN", "starting_structure": "a calculated one from the Materials Cloud three-dimensional crystals database, as copied in the data set Massive Atomic Diversity", "slab": {"atoms": 48, "thickness_A": 16.9, "surface_cell": {"a": 10.35, "b": 10.35, "gamma": 120.0}}}, "values": {"mean_surface_energy_J_per_m2": 0.63, "work_function_eV": [2.56, 2.78], "mean_tensile_surface_stress_averaged_over_directions_N_per_m": 0.2, "outer_atoms_move_out_from_slab_middle_A": [{"Ca": -0.16}, {"Ca": -0.15}]}, "ground_state": {"method": "r²SCAN", "program": "dft", "energy_above_hull_meV_per_atom": 0, "magnetic_order": "none"}, "notes_on_the_results": {"notes": ["Another cut of this face gives 0.61 J/m², as the mean of its two sides."]}, "run_times": {"this_property": ["The learned potential PET-OMat, first guess at the structure, which DFT may not use (24 atoms): 13 s on 4 vCPUs (Intel Xeon).", "The learned potential PET-OMat, screening and relaxations of candidate slabs, 3 runs (at most 112 atoms): from 80 s (1 face) to 4.5 min (8 faces) on 16 vCPUs (AMD EPYC), summing to 7.2 min.", "r²SCAN relaxation in a fixed cell, 7 runs (48 atoms, cell with vacuum): from 63 s (16 k-points, 4 steps) to 2.3 min (16 k-points, 5 steps) on 16 vCPUs (AMD EPYC), summing to 11 min.", "r²SCAN single point, 10 runs: from 62 s (48 atoms, 36 k-points, cell with vacuum) to 2.7 min (24 atoms, 312 k-points) on 16 vCPUs (AMD EPYC), summing to 17 min.", "Together these used 9.4 vCPU-hours.", "These runs were for 7 cuts of its faces together."]}}